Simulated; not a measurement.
{"material": "amorphous SiO₂/largely crystalline HfO₂ with an oxide layer of Ho", "family": "dipole layers between amorphous silica and largely crystalline hafnia", "design": {"dopant": "Ho", "codopant": null, "share": 50}, "added_cations_1e14_per_cm2": {"Ho": 7.26}, "method": "Learned potentials made this structure. NEP89 quenched the two films, and PET-MAD relaxed them, and then, with every mass set to 25 u, melted the middle of the stack at 5000 K, held it at 3200 K for 4.5 ps, cooled it to 1400 K in 9 ps and then to 100 K, and relaxed it. r²SCAN in our DFT code at 500 eV (PAW, Γ point, dipole correction) then relaxed it for up to 12 steps, towards 0.12 eV/Å. Atoms tagged 0 stayed where the potentials put them, and those tagged 2 moved as one body. The undoped stacks' and crystalline oxides' values were calculated beforehand in our DFT code, with the same PAW files. A threshold shift is the vacuum step of a blank, which is the same stack with a layer of HfO₂, less this stack's. The learned potential is poor for open 4f shells, so it melted Y in place of Ho, and only the DFT relaxation tells the two apart. There Ho is trivalent, with its 4f electrons held in the core, so their levels are left out of the gap.", "check_against_measurements": "This method missed its check: for six elements, differences between mean shifts were 0.32 V off, where 0.25 was allowed and predicting no change gives 0.44. That supports a large change's direction, and not its size. The other quantities are unchecked. No measured shift was compared for Ho.", "limits": "There is no silicon channel, gate metal or fixed charge, and the layer was put at the interface by hand. The potentials have no explicit long-range electrostatics. PET-MAD's energies favour large dipoles more than r²SCAN's do, so it probably exaggerates differences between layers. The slab's free faces can set its gap. The melt's height is fixed by an assumed volume for each oxide, which the added thickness mostly repeats.", "note": "This is one small glass. Its step scatters from glass to glass by 0.6 to 1.2 V, depending on the layer, so only the mean of many is a prediction. A state's shares are as our DFT code divides it among the atoms, and another division would give other shares.", "caution": "Some of these results are doubtful; see the notes after them.", "zero_of_the_shifts": "The blank only adds HfO₂ to HfO₂, which should shift nothing, yet its vacuum step lies 0.26 ± 0.05 V from that of the stack with no layer, for an unknown cause. So the zero of these shifts is unsure by about that much, and those from the blank were mostly more negative than the measured ones.", "threshold_shift_of_all_cells_V": {"mean": -0.288, "standard_error": 0.065, "cells": 128, "mean_from_the_stack_with_no_layer": -0.023}, "r2SCAN": {"vacuum_step_hafnia_less_silica_eV": -0.858, "slab_gap_eV": 4.457, "highest_filled_state_shares": {"O": 0.95, "Si": 0.0, "Hf": 0.03, "Ho": 0.02}, "lowest_empty_state_shares": {"O": 0.41, "Si": 0.0, "Hf": 0.57, "Ho": 0.02}, "threshold_shift_V": -0.933, "largest_force_left_eV_per_angstrom": 0.194, "dopants": {"Ho": {"effective_coordination_number": 4.89, "oxygen_bond_angstrom": 2.239, "share_of_its_oxygens_on_Si": 0.44, "share_of_its_oxygens_on_Hf": 0.56}}, "Si_O_Si_bridges": 43, "oxygens_on_one_Si": 10, "O_O_bonds": 0}, "structure_from_the_learned_potentials": {"cell_angstrom": [10.5, 10.5, 29.0], "elements": "O O Si O Si O Si O O O O Si O Si O O Si O O O O O O Si O O O O Si O O O Si Si Si O O Si O O Si O Si O O Si Si O O Si O Si Si O Si Si O O O O O O O O O O O Si O O Si Si Hf O O Hf O Hf Hf O O O O O O Hf O Hf O O O O O Hf Hf O Hf Hf O O Hf Hf O O Hf Hf Hf O O Hf O Hf O O O O O O Hf Hf O O O Hf O Hf O O O O O O O O O O O O Hf O O O Hf Hf O Ho O O O Ho O Ho Ho Ho O Ho O O O Ho Ho O O O", "tags": "11100011000100101010111111001111011110100100110001010000101110011011010122222211221222221121222212211121121121211122221212121121112111112112112111111111111111111111", "positions_angstrom": [[8.493, 4.531, 10.534], [1.811, 7.733, 12.402], [0.72, 7.26, 11.313], [10.055, 2.446, 9.022], [4.059, 4.326, 6.072], [10.076, 6.903, 7.864], [9.255, 5.277, 14.813], [7.348, 1.343, 12.35], [9.13, 8.247, 5.985], [6.52, 6.773, 7.827], [8.006, 0.011, 5.917], [4.954, 6.5, 10.595], [5.602, 4.932, 6.006], [1.937, 6.441, 5.764], [1.24, 7.346, 9.804], [5.473, 0.71, 6.654], [8.979, 5.328, 11.868], [7.048, 4.171, 8.059], [8.712, 4.642, 13.312], [9.766, 10.467, 7.77], [8.839, 0.458, 10.24], [5.526, 7.894, 9.912], [4.818, 6.828, 12.167], [3.147, 0.6, 9.477], [6.564, 2.803, 10.158], [9.993, 8.313, 11.514], [3.003, 5.303, 5.226], [2.064, 6.485, 7.389], [8.423, 0.308, 11.782], [6.292, 2.106, 14.604], [1.612, 4.061, 9.48], [7.962, 6.515, 20.179], [3.913, 1.186, 6.498], [8.418, 8.062, 11.317], [7.097, 4.247, 9.707], [4.579, 1.032, 10.209], [4.531, 3.756, 19.955], [9.46, 9.825, 6.28], [6.106, 5.377, 10.308], [7.665, 1.368, 8.112], [1.809, 9.397, 6.021], [8.144, 7.846, 9.745], [6.841, 5.403, 7.003], [6.835, 9.361, 8.03], [7.7, 9.341, 11.973], [0.868, 2.685, 10.0], [6.793, 7.977, 8.886], [0.389, 10.054, 5.496], [3.007, 0.001, 5.789], [5.058, 2.504, 10.637], [3.948, 2.685, 5.78], [3.149, 4.56, 9.133], [1.074, 7.456, 8.224], [0.328, 6.162, 5.459], [9.141, 1.09, 8.786], [9.542, 6.713, 6.337], [1.959, 0.429, 12.772], [3.537, 4.511, 7.553], [3.031, 9.63, 10.096], [4.035, 3.505, 9.96], [0.012, 5.809, 11.626], [3.166, 1.264, 7.944], [1.465, 8.93, 7.584], [0.434, 2.585, 11.591], [3.601, 5.976, 9.825], [2.218, 7.992, 5.259], [9.788, 0.38, 12.632], [5.934, 1.559, 13.131], [8.254, 5.712, 6.224], [1.844, 1.417, 9.975], [6.946, 0.243, 7.16], [0.601, 1.375, 12.717], [9.753, 8.904, 23.337], [2.749, 2.407, 21.768], [7.998, 4.811, 23.763], [8.001, 0.996, 22.248], [9.747, 2.409, 21.765], [4.5, 0.996, 22.251], [4.015, 7.55, 15.94], [7.687, 8.836, 19.122], [2.749, 7.654, 21.751], [1.001, 10.048, 23.769], [0.831, 0.3, 16.278], [8.004, 10.053, 23.769], [9.751, 5.127, 21.949], [6.251, 8.905, 23.341], [6.249, 10.381, 21.959], [1.002, 6.242, 22.231], [4.751, 5.554, 15.552], [0.942, 3.736, 19.529], [4.497, 10.052, 23.774], [5.699, 8.004, 14.757], [9.756, 7.655, 21.749], [2.751, 3.66, 23.349], [6.25, 3.663, 23.344], [7.998, 2.367, 23.72], [2.678, 2.736, 19.631], [9.749, 3.661, 23.347], [9.752, 10.381, 21.953], [4.986, 8.988, 17.067], [6.231, 7.66, 19.663], [9.646, 7.512, 19.504], [4.502, 2.365, 23.725], [4.473, 1.232, 20.086], [4.619, 5.136, 18.476], [1.001, 0.996, 22.247], [9.687, 2.806, 19.565], [1.048, 6.903, 19.99], [1.001, 7.606, 23.707], [1.017, 0.146, 18.309], [1.001, 4.805, 23.765], [2.897, 7.704, 19.581], [9.807, 1.3, 18.151], [3.385, 6.718, 17.843], [6.251, 5.128, 21.943], [8.004, 7.612, 23.702], [6.246, 2.407, 21.764], [2.752, 5.125, 21.951], [4.327, 0.017, 18.329], [8.001, 6.245, 22.229], [2.481, 9.276, 18.439], [4.502, 4.809, 23.765], [10.069, 9.271, 18.639], [2.75, 8.903, 23.339], [8.04, 1.27, 20.075], [7.961, 5.032, 17.864], [0.996, 2.362, 23.722], [4.478, 6.397, 20.132], [6.258, 0.889, 18.282], [9.818, 6.763, 14.55], [6.253, 7.658, 21.75], [8.069, 0.238, 16.316], [1.021, 1.199, 20.121], [3.167, 3.932, 17.78], [10.349, 4.248, 15.394], [9.15, 3.471, 17.55], [4.504, 7.611, 23.702], [9.442, 6.327, 17.965], [6.23, 2.514, 19.637], [2.751, 10.379, 21.955], [2.167, 6.683, 15.429], [4.648, 8.951, 19.721], [4.501, 6.244, 22.23], [8.169, 0.066, 18.342], [2.712, 1.349, 18.164], [4.894, 3.086, 15.992], [7.99, 6.679, 12.079], [7.833, 5.283, 15.661], [6.266, 6.337, 18.126], [1.009, 8.107, 14.465], [2.942, 3.081, 15.148], [6.2, 6.168, 13.999], [3.521, 9.302, 12.203], [1.883, 4.674, 16.129], [4.414, 0.91, 16.289], [2.507, 0.918, 15.009], [7.89, 3.847, 19.688], [5.105, 0.166, 13.323], [0.51, 1.943, 14.212], [6.021, 10.154, 15.466], [9.633, 1.922, 15.946], [6.047, 3.719, 17.821], [3.044, 9.063, 14.743], [5.062, 2.634, 12.265]]}, "structure_after_r2SCAN": {"cell_angstrom": [10.5, 10.5, 29.0], "elements": "O O Si O Si O Si O O O O Si O Si O O Si O O O O O O Si O O O O Si O O O Si Si Si O O Si O O Si O Si O O Si Si O O Si O Si Si O Si Si O O O O O O O O O O O Si O O Si Si Hf O O Hf O Hf Hf O O O O O O Hf O Hf O O O O O Hf Hf O Hf Hf O O Hf Hf O O Hf Hf Hf O O Hf O Hf O O O O O O Hf Hf O O O Hf O Hf O O O O O O O O O O O O Hf O O O Hf Hf O Ho O O O Ho O Ho Ho Ho O Ho O O O Ho Ho O O O", "tags": "11100011000100101010111111001111011110100100110001010000101110011011010122222211221222221121222212211121121121211122221212121121112111112112112111111111111111111111", "positions_angstrom": [[8.471, 4.566, 10.453], [1.788, 7.836, 12.337], [0.698, 7.321, 11.292], [10.055, 2.446, 9.022], [4.059, 4.326, 6.072], [10.076, 6.903, 7.864], [9.128, 5.43, 14.671], [7.426, 1.441, 12.175], [9.13, 8.247, 5.985], [6.52, 6.773, 7.827], [8.006, 0.011, 5.917], [4.896, 6.534, 10.527], [5.602, 4.932, 6.006], [1.937, 6.441, 5.764], [1.236, 7.378, 9.793], [5.473, 0.71, 6.654], [8.96, 5.366, 11.777], [7.048, 4.171, 8.059], [8.668, 4.648, 13.188], [9.766, 10.467, 7.77], [8.906, 0.397, 10.21], [5.51, 7.915, 9.875], [4.698, 6.884, 12.078], [3.121, 0.625, 9.484], [6.503, 2.828, 10.1], [9.965, 8.363, 11.5], [3.003, 5.303, 5.226], [2.064, 6.485, 7.389], [8.455, 0.31, 11.736], [6.542, 2.244, 14.452], [1.566, 4.096, 9.464], [7.699, 6.464, 19.621], [3.913, 1.186, 6.498], [8.399, 8.097, 11.297], [7.054, 4.271, 9.691], [4.532, 1.079, 10.242], [4.249, 3.73, 19.475], [9.46, 9.825, 6.28], [6.056, 5.394, 10.308], [7.665, 1.368, 8.112], [1.809, 9.397, 6.021], [8.152, 7.872, 9.722], [6.841, 5.403, 7.003], [6.835, 9.361, 8.03], [7.678, 9.378, 11.95], [0.846, 2.715, 10.011], [6.793, 7.977, 8.886], [0.389, 10.054, 5.496], [3.007, 0.001, 5.789], [5.013, 2.555, 10.635], [3.948, 2.685, 5.78], [3.103, 4.582, 9.118], [1.074, 7.456, 8.224], [0.328, 6.162, 5.459], [9.141, 1.09, 8.786], [9.542, 6.713, 6.337], [1.918, 0.506, 12.745], [3.537, 4.511, 7.553], [3.007, 9.65, 10.067], [3.968, 3.556, 10.002], [-0.01, 5.859, 11.562], [3.166, 1.264, 7.944], [1.465, 8.93, 7.584], [0.403, 2.632, 11.606], [3.565, 6.02, 9.737], [2.218, 7.992, 5.259], [9.77, 0.403, 12.645], [6.065, 1.629, 13.026], [8.254, 5.712, 6.224], [1.833, 1.464, 9.973], [6.946, 0.243, 7.16], [0.561, 1.429, 12.747], [9.512, 8.91, 22.834], [2.509, 2.412, 21.266], [7.758, 4.816, 23.261], [7.761, 1.002, 21.746], [9.507, 2.414, 21.263], [4.26, 1.002, 21.749], [3.9, 7.484, 15.596], [7.477, 8.803, 18.613], [2.509, 7.66, 21.249], [0.76, 10.054, 23.266], [0.822, -0.432, 15.767], [7.764, 10.058, 23.267], [9.511, 5.133, 21.446], [6.011, 8.911, 22.838], [6.009, 10.387, 21.457], [0.762, 6.248, 21.729], [4.577, 5.454, 15.196], [0.696, 3.74, 19.046], [4.257, 10.058, 23.272], [5.664, 7.911, 14.522], [9.516, 7.66, 21.246], [2.511, 3.666, 22.847], [6.01, 3.669, 22.842], [7.758, 2.372, 23.218], [2.396, 2.697, 19.084], [9.509, 3.667, 22.845], [9.512, 10.387, 21.451], [4.853, 8.918, 16.798], [5.946, 7.722, 19.144], [9.408, 7.533, 19.052], [4.262, 2.37, 23.222], [4.161, 1.249, 19.573], [4.341, 5.11, 18.021], [0.76, 1.001, 21.745], [9.478, 2.762, 19.059], [0.802, 6.907, 19.526], [0.76, 7.612, 23.205], [0.778, 0.07, 17.725], [0.761, 4.81, 23.263], [2.65, 7.699, 19.143], [9.678, 1.341, 17.453], [3.167, 6.734, 17.43], [6.01, 5.134, 21.441], [7.763, 7.618, 23.2], [6.006, 2.413, 21.262], [2.512, 5.131, 21.449], [4.108, 0.011, 17.925], [7.761, 6.251, 21.727], [2.289, 9.312, 18.09], [4.262, 4.815, 23.263], [9.83, 9.342, 18.318], [2.51, 8.909, 22.837], [7.921, 1.265, 19.573], [7.689, 5.146, 17.668], [0.756, 2.367, 23.219], [4.248, 6.396, 19.657], [6.08, 0.84, 17.938], [9.698, 6.889, 14.349], [6.012, 7.664, 21.248], [7.873, 0.183, 15.906], [0.792, 1.205, 19.575], [2.898, 3.93, 17.26], [10.182, 4.361, 15.244], [8.671, 3.455, 17.18], [4.264, 7.617, 23.2], [9.252, 6.344, 17.528], [6.019, 2.528, 19.167], [2.51, 10.385, 21.453], [2.063, 6.709, 15.071], [4.399, 8.977, 19.363], [4.261, 6.25, 21.728], [8.024, 0.052, 17.895], [2.419, 1.331, 17.483], [4.823, 3.078, 15.572], [7.948, 6.698, 12.003], [7.65, 5.396, 15.393], [5.972, 6.348, 17.642], [0.871, 8.284, 14.385], [2.951, 2.985, 14.626], [6.117, 6.094, 13.761], [3.513, 9.295, 12.174], [1.825, 4.59, 15.466], [4.399, 0.912, 15.938], [2.433, 0.856, 14.92], [7.664, 3.833, 19.369], [5.232, 0.244, 13.175], [0.383, 1.969, 14.268], [5.915, 10.004, 15.196], [8.99, 2.213, 15.458], [5.829, 3.735, 17.432], [3.136, 9.089, 14.45], [5.132, 2.732, 12.258]]}, "notes_on_the_results": {"known_limit": "Where our DFT code holds a lanthanide's 4f shell in the core, it uses pslibrary's PAW files with an added f projector. That projector was set by agreement with VASP, so a repeat in VASP isn't wholly independent. "}, "run_times": ["melt and quench of 2 cells with the learned potential PET-MAD, 64 runs (164 atoms): 2,412 to 5,199 s each on 4 vCPUs (AMD EPYC, Intel Xeon).", "r²SCAN relaxation in our DFT code, 128 runs (164 atoms): 117 to 1,041 s each on 16 vCPUs (AMD EPYC, Intel Xeon).", "HSE06 single point in our DFT code, 4 runs (164 atoms): 493 to 879 s each on 16 vCPUs (AMD EPYC, Intel Xeon)."]}